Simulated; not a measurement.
{"formula": "LaCu3Mn4O12", "space_group": "Im-3", "property": "magnetic ground state among collinear orders", "method": {"name": "r²SCAN+U (U = 3 eV on Cu and 1.7 eV on Mn)", "program": "dft", "known_error": "On oxides and halides with a U in our tests, it told rightly whether a magnet has a net moment or is an antiferromagnet in 158 of 184, missed measured ordered moments by 0.3 μB on average, and gave an order to 10 of 11 that really have none. Its competing phases and elements may have used any of our builds. Put on one zero, their energies agreed within 0.13 meV per atom in nine of ten, but about one magnetic run in fifty ended in another state."}, "notes": ["The moments are spins alone, and a site's is that within a sphere whose radius is about 0.4 of its atom's shortest bond.", "The polarisation is averaged over about 0.1 eV."], "caution": "Some of these results are doubtful; see the notes after them.", "values": {"magnetic_order": "ferrimagnetic", "kind_of_order_is_decided_in_this_method": true, "net_moment_μB_per_formula_unit": 10.0, "magnetisation_T": 0.59, "site_moments_μB": {"Cu": -0.68, "Mn": 2.9, "O": -0.1}, "spin_polarisation_at_fermi_level_percent": 100, "whole_band_gap_of_the_insulating_spin_eV": 2.35, "list_of_orders": [{"order": "the ground state's order (spins opposed in all of the Cu–Mn pairs at 3.18 Å and none of the Mn–Mn pairs at 3.67 Å)", "energy_meV_per_magnetic_atom": -41}, {"order": "spins opposed in 2/3 of the Cu–Mn pairs at 3.18 Å and none of the Mn–Mn pairs at 3.67 Å", "energy_meV_per_magnetic_atom": -27}, {"order": "spins opposed in 1/3 of the Cu–Mn pairs at 3.18 Å and none of the Mn–Mn pairs at 3.67 Å", "energy_meV_per_magnetic_atom": -13.0}, {"order": "parallel spins", "energy_meV_per_magnetic_atom": 0}, {"order": "spins opposed in half of the Cu–Mn pairs at 3.18 Å and all of the Mn–Mn pairs at 3.67 Å", "energy_meV_per_magnetic_atom": 63}]}, "structure": {"cell": {"a": 7.321}, "sites": [["La", "2a", 0, 0, 0], ["Cu", "6b", 0, 0.5, 0.5], ["Mn", "8c", 0.25, 0.25, 0.25], ["O", "24g", 0, 0.1822, 0.302]], "relaxed_in": "r²SCAN+U (U = 3 eV on Cu and 1.7 eV on Mn)", "starting_structure": "a calculated one from the Alexandria database"}, "ground_state": {"method": "r²SCAN+U", "program": "dft", "energy_above_hull_meV_per_atom": 0}, "notes_on_the_results": {"notes": ["By their coarse meshes of k-points, the list's energies can be several meV off.", "Spins are opposed in all of the Cu–Mn pairs at 3.17 Å and in none of the Cu–Cu pairs at 3.66 Å. The pairs that O bridges at over 140° are Mn–O–Mn at 3.66 Å (142°), all parallel.", "This is the lowest state found from 15 collinear starts. The list's distances and energies, per Cu or Mn atom, are from rougher runs with fewer k-points, on the structure relaxed from parallel spins. With the two compared states relaxed and with the full k-points, this state lies 43 meV per Cu or Mn atom below parallel spins. The list leaves out further states, from −7.1 up.", "The electrons with a U may settle in several states, and this is the lowest that a search found in this cell.", "It is a half-metal, with its gap in the minority spin.", "The crystal comes out as a metal with its U, which suits insulators: a U favours moments, and an order of charges or orbitals that would open a gap can be missed."]}}